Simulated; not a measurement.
{"formula": "Ba3SeS2", "space_group": "Immm", "property": "phonon spectrum", "method": {"name": "harmonic phonons by finite displacements in r²SCAN+rVV10", "program": "The DFT code for the forces and phonopy 4.13 for the interpolation, with our own scripts for the force constants and sums", "known_error": "In our tests of r²SCAN on insulators without moments, the highest optical frequency at Γ, without any longitudinal shift, was typically 1.3% from the measured one (91 crystals) and the entropy at 298 K 1.2% (62), with nine in ten within about 6 and 4%, but one soft polar mode was 30% too low."}, "notes": ["The force constants are from frozen waves at 12 distinct wavevectors, on a superlattice that is at least 15 Å across.", "The LO–TO splitting is from Born charges and ε∞ found by perturbation theory with r²SCAN.", "The optical frequencies at Γ are without the shift of the longitudinal modes.", "The sums over the modes are given whether or not the crystal survives to each temperature, and leave out anharmonicity and thermal expansion.", "An instability between the calculated wavevectors could be missed, as could a weak one to a uniform strain.", "The Debye temperature is that of a Debye spectrum with the same mean frequency, and can lie far from the usual one, which rests on the sound waves.", "The dispersion's lines are in the reciprocal axes of the conventional cell, and run from Γ up to the wave that doubles the primitive cell. A point with * is interpolated, which is least sure for the lowest branches, and can make a real mode imaginary. At ζ = 0 the longitudinal modes have their shift for that direction.", "Wavevectors q are in the reciprocal axes of the conventional cell.", "The remaining notes are on the crystal's structure and ground state.", "The gap in r²SCAN+rVV10 is typically 20 to 30% too narrow, by our tests."], "structure": {"cell": {"a": 4.568, "b": 6.471, "c": 13.714}, "sites": [["Ba", "2a", 0, 0, 0], ["Ba", "4i", 0, 0, 0.328], ["Se", "2d", 0.5, 0, 0.5], ["S", "4j", 0.5, 0, 0.166]], "relaxed_in": "r²SCAN+rVV10", "starting_structure": "a calculated one from the Alexandria database"}, "values": {"has_imaginary_modes": false, "highest_frequency_cm-1": 242, "optical_frequencies_at_gamma_cm-1": [70, 79, 80, 88, 105, 108, 112, 124, 135, 150, 157, 163, 167, 172, 199], "highest_longitudinal_frequency_at_gamma_cm-1": 242, "frequencies_at_zone_boundary_cm-1": {"q = (0, 0, 1)": [45, 47, 59, 59, 60, 64, 87, 91, 98, 114, 137, 137, 148, 161, 163, 165, 198, 238], "q = (0, 1/2, 1/2)": [53, 54, 59, 62, 75, 76, 93, 105, 114, 124, 133, 134, 160, 161, 167, 192, 208, 221], "q = (1/2, 0, 1/2)": [57, 60, 66, 68, 73, 79, 97, 103, 111, 121, 129, 136, 150, 154, 168, 169, 187, 210], "q = (1/2, 1/2, 0)": [71, 74, 75, 79, 86, 87, 101, 109, 123, 124, 127, 133, 163, 169, 171, 174, 196, 210]}, "dispersion_cm-1": {"(ζ, 0, 0)": {"ζ = 0": [0, 0, 0, 71, 79, 80, 88, 105, 108, 121, 124, 135, 149, 163, 167, 172, 199, 239], "ζ = 1/4*": [33, 50, 70, 72, 80, 84, 87, 94, 97, 121, 129, 138, 152, 159, 168, 177, 185, 231], "ζ = 1/2": [57, 66, 66, 69, 69, 75, 99, 102, 112, 121, 129, 136, 150, 154, 167, 169, 186, 210], "ζ = 3/4*": [45, 49, 51, 52, 72, 90, 92, 104, 105, 122, 126, 139, 152, 162, 162, 179, 195, 206], "ζ = 1": [45, 47, 59, 59, 60, 64, 87, 91, 98, 114, 137, 137, 148, 161, 163, 165, 198, 238]}, "(0, ζ, 0)": {"ζ = 0": [0, 0, 0, 70, 80, 81, 88, 105, 108, 112, 124, 143, 157, 163, 167, 172, 199, 231], "ζ = 1/4*": [24, 24, 57, 69, 78, 82, 84, 110, 113, 115, 127, 141, 159, 161, 167, 185, 200, 226], "ζ = 1/2": [43, 43, 65, 70, 73, 76, 98, 110, 114, 122, 130, 132, 160, 161, 167, 194, 204, 222], "ζ = 3/4*": [55, 55, 58, 61, 64, 67, 96, 99, 105, 114, 130, 134, 155, 161, 166, 174, 206, 231], "ζ = 1": [45, 47, 59, 59, 60, 64, 87, 91, 98, 114, 137, 137, 148, 161, 163, 165, 198, 238]}, "(0, 0, ζ)": {"ζ = 0": [0, 0, 0, 70, 79, 80, 88, 107, 108, 112, 135, 141, 149, 157, 163, 167, 199, 242], "ζ = 1/4*": [12, 18, 25, 69, 75, 79, 91, 95, 112, 114, 135, 141, 149, 158, 163, 167, 199, 241], "ζ = 1/2": [24, 35, 48, 65, 67, 76, 79, 94, 113, 113, 136, 141, 149, 159, 163, 166, 198, 240], "ζ = 3/4*": [35, 50, 57, 61, 64, 71, 72, 97, 104, 113, 136, 138, 148, 160, 163, 165, 198, 238], "ζ = 1": [45, 47, 59, 59, 60, 64, 87, 91, 98, 114, 137, 137, 148, 161, 163, 165, 198, 238]}}, "density_of_states": {"bin_width_cm-1": 20, "percent_of_modes": [0, 2, 7, 21, 10, 12, 16, 5, 15, 7, 5, 2, 0]}, "mean_frequency_cm-1": 121, "mean_frequency_by_element_cm-1": {"Ba": 88, "Se": 115, "S": 172}, "debye_temperature_of_the_mean_frequency_K": 232, "widest_gap_cm-1": 0, "zero_point_energy_meV_per_atom": 22.5, "vibrational_free_energy_meV_per_atom": {"50 K": 21, "100 K": 15, "200 K": -10, "298 K": -48, "600 K": -206, "1000 K": -476}, "vibrational_entropy_J_per_K_mol_atoms": {"50 K": 6.1, "100 K": 16.7, "200 K": 31.7, "298 K": 41.2, "600 K": 58.3, "1000 K": 71.0}, "isochoric_heat_capacity_J_per_K_mol_atoms": {"50 K": 11.1, "100 K": 19.2, "200 K": 23.2, "298 K": 24.1, "600 K": 24.7, "1000 K": 24.9}, "isochoric_specific_heat_at_298_K_J_per_g_K": 0.261, "mean_on_site_force_constant_N_per_m": {"Ba": 71, "Se": 66, "S": 58}, "rms_displacement_along_one_axis_at_298_K_Å": {"Ba": 0.102, "Se": 0.104, "S": 0.108}, "rms_displacement_along_one_axis_at_0_K_Å": {"Ba": 0.04, "Se": 0.046, "S": 0.058}, "rms_displacement_by_axis_at_298_K_Å": {"Ba": {"a": 0.101, "b": 0.103, "c": 0.101}, "Se": {"a": 0.106, "b": 0.102, "c": 0.105}, "S": {"a": 0.106, "b": 0.11, "c": 0.107}}}, "ground_state": {"method": "r²SCAN+rVV10", "program": "dft", "energy_above_hull_meV_per_atom": 6, "magnetic_order": "none"}, "notes_on_the_results": {"notes": ["The zone's boundary is listed only where a wave doubles the cell. The softest mode there has 68% of its kinetic energy on Ba and 28% on Se, and moves the atoms mostly along b.", "The spectrum has no gap wider than 6 cm⁻¹."]}, "run_times": {"this_property": ["r²SCAN+rVV10 single point, 9 runs (6 atoms, 128 k-points): 11 to 28 s each on 4 vCPUs (AMD EPYC), summing to 3.2 min.", "r²SCAN+rVV10 single point, 54 runs: from 8 s (12 atoms, 64 k-points) to 30 s (24 atoms, 32 k-points) on 16 vCPUs, summing to 16 min.", "r²SCAN DFPT permittivity and Born charges with their ground state (6 atoms, 72 k-points, further k-points of its own for the field's response): 31 s on 4 vCPUs (AMD EPYC).", "phonopy, phonon spectrum and thermal properties from given force constants (6 atoms): 2 s on 4 vCPUs (Intel Xeon).", "phonopy, phonon density of states from given force constants (6 atoms): 1 s on 4 vCPUs (Intel Xeon).", "phonopy, phonon dispersion from given force constants (6 atoms): 1 s on 4 vCPUs (Intel Xeon).", "Together these used 4.5 vCPU-hours."]}}